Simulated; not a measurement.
{"formula": "Ti2V3C4", "space_group": "C2/m", "property": "plasma frequency and Fermi velocity", "method": {"name": "r²SCAN", "program": "The DFT code and BoltzTraP2 26.3.1", "known_error": "In our tests on 28 metals, its plasma frequencies missed the measured ones by 13% in the median and were mostly too high, most of all in the magnets Fe and FeSn, at 1.7 and 2.6 times the measured."}, "notes": ["BoltzTraP2 interpolated the bands from 1667 irreducible k-points. The sums over the Fermi surface are at 300 K, without spin–orbit coupling. The plasma frequency is Drude's, unscreened. All electrons are taken to have one mean free path λ, which isn't calculated. Correlations that make electrons heavier are left out."], "values": {"plasma_frequency_eV": 2.96, "rms_fermi_velocity_1e5_m_per_s": 2.81, "resistivity_times_mean_free_path_1e-16_ohm_m2": 17.2, "lowest_plasma_frequency_eV": 2.68, "highest_plasma_frequency_eV": 3.22, "resistivity_times_mean_free_path_along_best_axis_1e-16_ohm_m2": 15.9, "resistivity_times_mean_free_path_along_worst_axis_1e-16_ohm_m2": 20.5}, "structure": {"cell": {"a": 9.797, "b": 2.959, "c": 7.273, "beta": 118.83}, "sites": [["Ti", "4i", 0.3968, 0, 0.6092], ["V", "2a", 0, 0, 0], ["V", "4i", 0.2117, 0, 0.8185], ["C", "4i", 0.2018, 0, 0.2977], ["C", "4i", 0.3971, 0, 0.0988]], "relaxed_in": "r²SCAN", "starting_structure": "a calculated one from the Alexandria database"}, "ground_state": {"method": "r²SCAN", "program": "dft", "energy_above_hull_meV_per_atom": 43, "magnetic_order": "none"}, "notes_on_the_results": {"notes": ["The plasma frequency is 3.22 eV along b, 2.95 at 9° from a and 2.68 at 9° from the normal to the ab plane, with a root mean square of 2.96.", "The resistivity times λ is 15.9 × 10⁻¹⁶ Ω m² at 10° from a, 15.9 along b and 20.5 at 10° from the normal to the ab plane, with a harmonic mean of 17.2."]}, "run_times": {"this_property": ["r²SCAN single point with band energies, 5 runs (9 atoms, 480 k-points): from 8 s (bands at 320 k-points) to 17 s (bands at 1,667 k-points) on 16 vCPUs (AMD EPYC), summing to 54 s.", "BoltzTraP2, band interpolation and Boltzmann transport, 3 runs (9 atoms, 5 bands): from 3 s (221 irreducible k-points) to 11 s (1,667 irreducible k-points) on 4 vCPUs (Intel Xeon), summing to 18 s.", "Together these used 16 vCPU-minutes."]}}